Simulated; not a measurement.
{"formula": "(HBr)2(HI)", "space_group": "Cmc2_1", "property": "spin–orbit splittings at the band edges", "method": {"name": "r²SCAN with spin–orbit coupling", "program": "dft", "known_error": "In our tests on 11 semiconductors with no atom heavier than tellurium, r²SCAN's split-off energies were typically 5% under the measured ones (in Carrier and Wei, arXiv:cond-mat/0403409), while its gaps are usually too narrow, and its spin splittings have had only one test against measurement (Sakano et al., arXiv:1205.3005)."}, "notes": ["The bands, and so the gap, were made self-consistent with spin–orbit coupling, with no atom moved.", "Coordinates of k are in the reciprocal axes of the conventional cell.", "The remaining notes are on the crystal's structure and ground state.", "In a crystal of molecules, the gap in r²SCAN+rVV10 was typically 35 to 45% narrower than by G₀W₀ in our tests.", "With spin–orbit coupling a gap in r²SCAN+rVV10 is usually too narrow, so it needn't be nearer the real one than the gap without."], "values": {"r²SCAN_gap_without_the_coupling_eV": 3.96, "r²SCAN_gap_with_the_coupling_eV": 3.8, "valence_top_at": "near k = (0.5, 0.5, 0.48)", "conduction_bottom_at": "near k = (0.96, 0.01, 0.01)", "valence_spin_splitting_meV": 12, "valence_spin_splitting_coefficient_α_eV_Å": 0.25, "conduction_spin_splitting_meV": 13, "conduction_spin_splitting_coefficient_α_eV_Å": 0.41}, "structure": {"cell": {"a": 18.532, "b": 5.556, "c": 5.594}, "sites": [["H", "4a", 0, 0.0501, 0], ["H", "8b", 0.172, 0.4343, 0.1093], ["I", "4a", 0, 0.2689, 0.7976], ["Br", "8b", 0.171, 0.2502, 0.2913]], "relaxed_in": "r²SCAN+rVV10", "starting_structure": "a calculated one from the Alexandria database"}, "ground_state": {"method": "r²SCAN+rVV10", "program": "dft", "energy_above_hull_meV_per_atom": 10, "magnetic_order": "none"}, "notes_on_the_results": {"notes": ["Without the coupling, neither edge is a threefold level that lies clear of the other bands, so no split-off energy is given.", "Spins at the valence edge: the band's two branches lie 12 meV apart. The edge lies 0.023 Å⁻¹ from the zone-boundary point k = (0.5, 0.5, 0.5), where time reversal makes them meet, and 2.3 meV higher than the band there. Near that point they part by 2αk, with a linear coefficient α of 0.25 eV Å along [0 0 1] and next to nothing across it. The spins keep mostly to one axis, along [0 0 1]. Their component along it makes up 100% of their squared length, with each direction of k weighted by its splitting squared. Rashba's pattern makes up 0% of the spins' squared length, with the same weights.", "Spins at the conduction edge: the band's two branches lie 13 meV apart. The edge lies 0.023 Å⁻¹ from the zone-boundary point k = (1, 0, 0), where time reversal makes them meet, and 2.4 meV lower than the band there. Near that point they part by 2αk, with a linear coefficient α of 0.41 eV Å along [0 1 0] and next to nothing across it. The edge's offset is partly in a direction with less splitting, and parts the levels only as 0.016 Å⁻¹ would at the largest α. The spins keep mostly to one axis, along [1 0 0]. Their component along it makes up 100% of their squared length, with each direction of k weighted by its splitting squared. Rashba's pattern makes up 52% of the spins' squared length, with the same weights."]}, "run_times": {"this_property": ["r²SCAN single point, 2 runs (12 atoms): 9 s (36 k-points) and 20 s (189 k-points) on 4 vCPUs (Intel Xeon).", "r²SCAN single point with band energies, 4 runs (12 atoms, 36 k-points): from 10 s (bands at 9 k-points) to 17 s (bands at 47 k-points) on 4 vCPUs (Intel Xeon), summing to 53 s.", "r²SCAN+SOC single point with band energies (12 atoms, 36 k-points, with a search for the band edges over many further k-points): 36 s on 16 vCPUs (Intel Xeon).", "Together these used 15 vCPU-minutes."]}}